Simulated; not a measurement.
{"formula": "AgCu2GeF8", "space_group": "P-1", "property": "electric field gradients and quadrupole couplings", "method": {"name": "r²SCAN+U (U = 3 eV on Cu)", "program": "dft", "known_error": "In our tests on 74 crystals, none a known magnet or with a U, 83 quadrupole couplings lay typically 10% from the measured ones, but small ones can be far off, and in four salts with nearly degenerate d orbitals Fe's Mössbauer splittings were mostly 1.6 to 3 times too large."}, "notes": ["The gradients are for atoms at rest. Vzz is the tensor's principal value of largest size. A coupling is the size of eQVzz/h, for the isotope's tabulated quadrupole moment Q (Stone, IAEA, INDC(NDS)-0833, 2021). A site's number counts its element's sites in the structure's order.", "The gradients are those of the magnetic state, whose order, uneven filling of the orbitals or slight distortion can give a site a gradient or an asymmetry that the structure's symmetry forbids. Where it makes a site's atoms differ, the largest is given. An NQR line leaves out the hyperfine field of that order, which would split it.", "The remaining notes are on the crystal's structure and ground state.", "r²SCAN+U can choose the wrong magnetic order, or give one to a crystal that really has none."], "caution": "Some of these results are doubtful; see the notes after them.", "values": {"sites": {"Ag": {"Vzz_1e21_V_per_m2": -10.1, "asymmetry": 0.83}, "Cu": {"Vzz_1e21_V_per_m2": 9.78, "asymmetry": 0.24, "Vzz_axis": "towards a neighbouring F", "isotope": "63Cu", "quadrupole_coupling_size_MHz": 52.0, "highest_NQR_line_MHz": 26.3}, "Ge": {"Vzz_1e21_V_per_m2": 1.23, "asymmetry": 0.4, "isotope": "73Ge", "quadrupole_coupling_size_MHz": 5.83, "highest_NQR_line_MHz": 0.958}, "F1": {"Vzz_1e21_V_per_m2": 15.0, "asymmetry": 0.2}, "F2": {"Vzz_1e21_V_per_m2": 15.2, "asymmetry": 0.12}, "F3": {"Vzz_1e21_V_per_m2": 14.0, "asymmetry": 0.5}, "F4": {"Vzz_1e21_V_per_m2": -8.47, "asymmetry": 0.54}}}, "structure": {"cell": {"a": 4.723, "b": 4.845, "c": 7.042, "alpha": 80.36, "beta": 81.76, "gamma": 85.31}, "sites": [["Ag", "1a", 0, 0, 0], ["Cu", "2i", 0.4497, 0.4705, 0.228], ["Ge", "1b", 0, 0, 0.5], ["F", "2i", 0.1791, 0.7934, 0.6897], ["F", "2i", 0.2334, 0.8423, 0.3169], ["F", "2i", 0.2481, 0.2742, 0.4762], ["F", "2i", 0.3281, 0.3177, 0.9937]], "relaxed_in": "r²SCAN+U (U = 3 eV on Cu)", "starting_structure": "a calculated one from the Alexandria database"}, "ground_state": {"method": "r²SCAN+U", "program": "dft", "energy_above_hull_meV_per_atom": 95, "magnetic_order": "ferromagnetic", "kind_of_order_is_decided_in_this_method": false}, "notes_on_the_results": {"notes": ["By Löwdin's projections, Cu's d orbitals hold 9.54 electrons, and dxy + dx²−y² − (dxz + dyz)/2 − dz² is +0.40, with z along the axis of Vzz. These counts move charge from anions to cations, so they compare only between sites with like neighbours, and to about 0.03 electron. A positive imbalance makes Vzz more positive, but uneven p orbitals, which aren't counted, often outweigh it.", "At Ag, Ge, F1, F2, F3 and F4, a coarser mesh of k-points may change the gradient by up to a quarter, or by 0.04 × 10²¹ V/m² where it is small.", "Where the asymmetry is near 1, Vzz's sign and axis say little.", "The remaining notes are on the crystal's structure and ground state.", "The magnetic order is undecided, since the lowest states are too close to rank with confidence.", "The electrons with a U may settle in several states, and this is the lowest that a search found in this cell.", "The ground state's Fermi level lies about 0.2 eV above a gap of about 0.9 eV, with 1 electron between them for every 12 atoms, and about 0.2 eV below a gap of about 0.9 eV, with 1 hole between them for every 12 atoms.", "The crystal comes out as a metal with its U, which suits insulators: a U favours moments, and an order of charges or orbitals that would open a gap can be missed."]}, "run_times": {"this_property": ["r²SCAN+U single point with electric field gradients, 2 runs (12 atoms, spin-polarised): 92 s (640 k-points) and 2.3 min (1,248 k-points) on 16 vCPUs (AMD EPYC).", "r²SCAN+U single point (12 atoms, 720 k-points, spin-polarised): 2.1 min on 16 vCPUs (AMD EPYC).", "Together these used 94 vCPU-minutes."]}}